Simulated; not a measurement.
{"formula": "LaEuGe2O7", "space_group": "C2", "property": "electric field gradients and quadrupole couplings", "method": {"name": "r²SCAN", "program": "dft", "known_error": "In our tests on 74 crystals, none a known magnet or with a U, 83 quadrupole couplings lay typically 10% from the measured ones, but small ones can be far off, and in four salts with nearly degenerate d orbitals Fe's Mössbauer splittings were mostly 1.6 to 3 times too large."}, "notes": ["The gradients are for atoms at rest. Vzz is the tensor's principal value of largest size. A coupling is the size of eQVzz/h, for the isotope's tabulated quadrupole moment Q (Stone, IAEA, INDC(NDS)-0833, 2021). A site's number counts its element's sites in the structure's order.", "Spin–orbit coupling is left out, which can move the gradients at and beside Eu. In our tests it moved some heavy elements' by next to nothing, and Bi's in Bi₂Se₃ by over half.", "The gradients are those of the magnetic state, whose order, uneven filling of the orbitals or slight distortion can give a site a gradient or an asymmetry that the structure's symmetry forbids. Where it makes a site's atoms differ, the largest is given. An NQR line leaves out the hyperfine field of that order, which would split it.", "The remaining notes are on the crystal's structure and ground state.", "r²SCAN puts Eu's filled 4f levels too high, which narrows the gap of a compound of divalent Eu or closes it, and its volume can be 5% too small. It also binds trivalent Eu too weakly, by about 0.6 eV for each Eu atom beyond its usual error, in our test against measurement.", "Beside the open 4f shell of trivalent Ce, Eu or Yb, the gap in r²SCAN usually opens at the 4f levels, and was 4 to 8 times too narrow in our tests on five oxides.", "r²SCAN can choose the wrong magnetic order, or give one to a crystal that really has none."], "caution": "The crystal's structure or ground state is in some doubt; see the notes after the results.", "structure": {"cell": {"a": 7.314, "b": 9.461, "c": 4.915, "beta": 101.25}, "sites": [["La", "2a", 0, 0, 0], ["Eu", "2a", 0, 0.3953, 0], ["Ge", "4c", 0.2193, 0.7089, 0.4162], ["O", "2b", 0, 0.7545, 0.5], ["O", "4c", 0.1174, 0.2015, 0.2746], ["O", "4c", 0.2197, 0.5538, 0.224], ["O", "4c", 0.2456, 0.3576, 0.7805]], "relaxed_in": "r²SCAN", "starting_structure": "a calculated one from the Alexandria database"}, "values": {"sites": {"La": {"Vzz_1e21_V_per_m2": 21.0, "asymmetry": 0.73, "Vzz_axis": "at 82° to its shortest bond (to O)", "isotope": "139La", "quadrupole_coupling_size_MHz": 105, "highest_NQR_line_MHz": 21.2}, "Eu": {"Vzz_1e21_V_per_m2": null}, "Ge": {"Vzz_1e21_V_per_m2": 6.66, "asymmetry": 0.21, "isotope": "73Ge", "quadrupole_coupling_size_MHz": 31.6, "highest_NQR_line_MHz": 5.24}, "O1": {"Vzz_1e21_V_per_m2": 12.2, "asymmetry": 0.3, "isotope": "17O", "quadrupole_coupling_size_MHz": 7.52, "highest_NQR_line_MHz": 2.22}, "O2": {"Vzz_1e21_V_per_m2": 9.16, "asymmetry": 0.18, "isotope": "17O", "quadrupole_coupling_size_MHz": 5.67, "highest_NQR_line_MHz": 1.69}, "O3": {"Vzz_1e21_V_per_m2": 9.17, "asymmetry": 0.22, "isotope": "17O", "quadrupole_coupling_size_MHz": 5.67, "highest_NQR_line_MHz": 1.69}, "O4": {"Vzz_1e21_V_per_m2": 8.71, "asymmetry": 0.07, "isotope": "17O", "quadrupole_coupling_size_MHz": 5.39, "highest_NQR_line_MHz": 1.62}}}, "ground_state": {"method": "r²SCAN", "program": "dft", "energy_above_hull_meV_per_atom": 33, "magnetic_order": "ferromagnetic", "kind_of_order_is_decided_in_this_method": false}, "notes_on_the_results": {"notes": ["In 10²¹ V/m², Vzz comes out as +13.1 (asymmetry 0.80) at Eu. That isn't given as a value, since the f shell isn't half full, and this calculation can't be relied on for which of its orbitals are filled.", "The remaining notes are on the crystal's structure and ground state.", "Its Eu has a moment of about 6 μB, which marks it as trivalent, or nearly so. The real trivalent ion has no moment in its ground state, since its orbital moment, which is left out here, cancels its spin. r²SCAN also puts its one empty majority-spin 4f level at or just above the Fermi level, which closes any real gap or makes it far too narrow.", "The magnetic order is undecided, since the lowest states are too close to rank with confidence."]}, "run_times": {"this_property": ["r²SCAN single point with electric field gradients (11 atoms, 250 k-points, spin-polarised): 77 s on 16 vCPUs (Intel Xeon)."]}}